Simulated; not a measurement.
{"formula": "SrRh2Al3", "space_group": "Cmcm", "property": "optical response and colour of a metal", "method": {"name": "r²SCAN", "program": "dft", "known_error": "In our tests on 21 metals, its reflectance near 633 nm missed the measured one by 4 percentage points in the median, but by 19 to 28 in copper, TiN and AuAl₂, and in an earlier test by 38 in VN."}, "notes": ["The spectrum is that of independent particles, without local fields or spin–orbit coupling. The free electrons' damping isn't calculated, but taken as 0.1 eV. The transitions between bands are smeared by 0.1 eV, and their lifetimes, which would smooth peaks and dips, are left out.", "A reflectance is a flat surface's at normal incidence, and the colour is that of its mirror reflection in daylight. They and ε are means over polarisations. The film is free-standing and has that mean ε, and the sunlight is AM1.5G. The sphere is far smaller than the wavelength, and a value for a range is a mean over photon energy.", "The lowest plasmon is taken as the first energy at which ε₁ rises through zero with an ε₂ under 2, or under 5 if that zero is sharp. The strongest peak of energy loss can lie far higher. Over 8 eV ε₁ often grazes zero, so the plasmon can be many eV wide, and another zero could have counted. Its energy hasn't been tested against measurement."], "values": {"unscreened_plasma_energy_of_free_electrons_eV": 3.49, "least_unscreened_plasma_energy_over_polarisations_eV": 3.12, "polarisation_of_plasmon_and_onset": "along b", "lowest_plasmon_eV": 14.19, "interband_onset_eV": null, "reflectance_percent": {"450 nm": 42, "550 nm": 52, "633 nm": 59, "650 nm": 60}, "permittivity_at_633_nm": {"ε1": -7.4, "ε2": 12}, "interband_ε2": {"0.5 eV": 65, "0.75 eV": 59, "1 eV": 41, "1.25 eV": 21, "1.5 eV": 16, "2 eV": 11, "3 eV": 6.2, "5 eV": 6.4}, "plasmonic_quality_−ε1/ε2_at_633_nm": 0.62, "colour_CIELAB": {"L*": 78, "a*": 1, "b*": 11, "C*": 11}, "sunlight_absorbed_by_an_opaque_piece_percent": 41, "daylight_through_a_10_nm_film_percent": 41, "width_of_hyperbolic_range_eV": 0.0, "absorption_of_a_small_sphere_in_water_um2_per_um3": {"400 to 700 nm": 26, "700 to 1350 nm": 6.7}, "mean_interband_ε2_from_800_to_2500_nm": 39}, "structure": {"cell": {"a": 10.385, "b": 7.778, "c": 5.618}, "sites": [["Sr", "4c", 0, 0.1522, 0.25], ["Rh", "8e", 0.3041, 0, 0], ["Al", "4c", 0, 0.5624, 0.25], ["Al", "8g", 0.2013, 0.7771, 0.25]], "relaxed_in": "r²SCAN", "starting_structure": "a calculated one from the Alexandria database"}, "ground_state": {"method": "r²SCAN", "program": "dft", "energy_above_hull_meV_per_atom": 41, "magnetic_order": "none"}, "notes_on_the_results": {"notes": ["The free electrons' plasma energy is 3.49 eV (3.5 along a, 3.8 along b and 3.1 along c). The plasmon is given for light polarised along b, where the crystal conducts best. That polarisation's ε₁ first rises through zero at 0.53 eV, but with an ε₂ of 91 that is too damped to count as a plasmon. The lowest zero that is sharp, or has little loss, is the plasmon at 14.19 eV.", "For light polarised along b, the ε₂ of the transitions between bands is already over 1 at 0.3 eV, the lowest energy that is looked at, so no onset is given. A clear window, in which it stays under 1 just above the plasmon, is looked for only where the plasmon lies under 5 eV.", "At 633 nm, by axis, ε is −4.1 + 12i along a, −16 + 13i along b and −2.3 + 11i along c. Depending on the polarisation, it reflects 53% along a, 75% along b and 49% along c, a contrast of 26 points.", "The absorption of a small sphere of it in water has no strong, clear peak between 0.5 and 5 eV, but rises to 67 μm² per μm³ by 5 eV. The sphere's plasmon needs ε₁ near −3.5 and a small ε₂.", "From 4.52 eV to 7.61 eV, ε₁ is negative for one polarisation and positive for another, and that is the widest of several such stretches. But to count as hyperbolic it has to be larger in size than ε₂ in both, and no such range is 0.05 eV wide. Within that stretch it comes nearest at 5.04 eV, where ε is −1.0 + 5.4i along a, −0.25 + 5.5i along b and 1.5 + 8.1i along c."]}, "run_times": {"this_property": ["r²SCAN single point with independent-particle optics (12 atoms, 288 k-points, 144-point k-mesh for the optics, 151 bands, k·p interpolation between the k-points): 1.8 min on 4 vCPUs (AMD EPYC)."]}}